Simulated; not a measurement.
{"formula": "Bi2FeCrO6", "space_group": "R3", "property": "electronic permittivity and Born charges", "method": {"name": "HSE06 perturbation theory, with the ions held, on the structure from r²SCAN+U (U = 2.5 eV on Fe and 1 eV on Cr), in its magnetic order", "program": "dft", "known_error": "In our tests of HSE06 on 15 magnetic insulators, beside four in which it gave no value or didn't finish, the electronic permittivity was typically 6% from the measured one, and no crystal's mean error was much over 10%, except in two compounds of Eu, whose values were 20 and 51% too high."}, "notes": ["The indices and the reflectance, at normal incidence, hold well below the gap and above the vibrations, and the polarisability is by Clausius and Mossotti's relation. A single permittivity is a mean over directions, and the single index and the reflectance follow from the mean electronic permittivity. The principal indices are listed lowest first, and the birefringence is their spread.", "Tensors have x along a and y in the plane of a and b, and a Born tensor is that of the atom at its site's listed position, with a row for each direction of the field. An element's sites are numbered in the structure's order.", "The structure's stability wasn't tested in HSE06.", "The values leave out spin–orbit coupling.", "The remaining notes are on the crystal's structure and ground state.", "In our tests on oxides, the gap in r²SCAN with a U missed measured ones by 0.5 eV on average, and was about as often too wide as too narrow.", "r²SCAN+U can choose the wrong magnetic order, or give one to a crystal that really has none."], "structure": {"cell": {"a": 5.555, "c": 13.759}, "sites": [["Bi", "3a", 0, 0, 0], ["Bi", "3a", 0, 0, 0.4966], ["Fe", "3a", 0, 0, 0.223], ["Cr", "3a", 0, 0, 0.7167], ["O", "9b", 0.1052, 0.3488, 0.787], ["O", "9b", 0.1108, 0.7569, 0.2891]], "relaxed_in": "r²SCAN+U (U = 2.5 eV on Fe and 1 eV on Cr)", "starting_structure": "a calculated one from the Materials Project"}, "values": {"electronic_permittivity": 6.28, "refractive_index": 2.5, "principal_refractive_indices": [2.441, 2.536, 2.536], "birefringence": 0.095, "reflectance_below_the_gap": 0.184, "electronic_polarisability_Å3_per_formula_unit": 18.7, "electronic_permittivity_tensor": [[6.43, 0, 0], [0, 6.43, 0], [0, 0, 5.96]], "born_charges_e": [{"site": "Bi1", "mean": 4.69, "tensor": [[4.84, 0.22, 0], [-0.22, 4.84, 0], [0, 0, 4.38]]}, {"site": "Bi2", "mean": 4.85, "tensor": [[5.03, -0.25, 0], [0.25, 5.03, 0], [0, 0, 4.48]]}, {"site": "Fe", "mean": 4.19, "tensor": [[4.34, 0.06, 0], [-0.06, 4.34, 0], [0, 0, 3.9]]}, {"site": "Cr", "mean": 3.45, "tensor": [[3.55, -0.01, 0], [0.01, 3.55, 0], [0, 0, 3.26]]}, {"site": "O1", "mean": -2.82, "tensor": [[-2.64, -0.3, 0.6], [-0.08, -3.17, -0.17], [0.66, -0.3, -2.66]]}, {"site": "O2", "mean": -2.9, "tensor": [[-3.34, 0.47, 0.09], [0.26, -2.68, 0.6], [-0.03, 0.75, -2.68]]}]}, "ground_state": {"method": "r²SCAN+U", "program": "dft", "energy_above_hull_meV_per_atom": 20, "magnetic_order": "ferrimagnetic"}, "run_times": {"this_property": ["HSE06 single point (10 atoms, 50 k-points, spin-polarised): 29 s on 16 vCPUs (Intel Xeon).", "HSE06 DFPT permittivity and Born charges with their ground state (10 atoms, 50 k-points, further k-points of its own for the field's response, spin-polarised): 4.6 min on 16 vCPUs (Intel Xeon).", "Together these used 82 vCPU-minutes."]}}